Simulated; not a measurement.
{"formula": "Sr2B2O5", "space_group": "P-1", "property": "relaxed structure and formation energy", "method": {"name": "r²SCAN", "program": "dft", "known_error": "On oxides and halides in our tests, it missed measured formation enthalpies by 0.07 eV per atom and volumes by 1% on average. Its competing phases and elements may have used any of our builds. Put on one zero, their energies agreed within 0.13 meV per atom in nine of ten, but about one magnetic run in fifty ended in another state."}, "notes": ["A learned potential took the relaxation's first steps, and DFT finished it. No distortion of lower symmetry was looked for, except any that an order of spins or orbitals brings, so the crystal may be unstable against one.", "The hull is built from a list of measured and predicted phases of these elements, in the same method. Most of those were relaxed by a learned potential and then loosely by DFT, which in a few left the potential's cell as it was.", "A label such as Sr1 counts that element's sites, in the structure's order.", "The formation energy is relative to fcc Sr (ferromagnetic in r²SCAN, unlike the real metal; the moments lower that metal by about 8 meV per Sr atom), α-rhombohedral B and O₂ molecules.", "The gap in r²SCAN is typically 20 to 30% too narrow, by our tests."], "structure": {"cell": {"a": 3.87, "b": 6.471, "c": 10.507, "alpha": 106.22, "beta": 90.53, "gamma": 91.65}, "sites": [["Sr", "2i", 0.2194, 0.3324, 0.0831], ["Sr", "2i", 0.2524, 0.7647, 0.6111], ["B", "2i", 0.3284, 0.3449, 0.6708], ["B", "2i", 0.3288, 0.8753, 0.1959], ["O", "2i", 0.2185, 0.0802, 0.2209], ["O", "2i", 0.2487, 0.3305, 0.5423], ["O", "2i", 0.2721, 0.5257, 0.7701], ["O", "2i", 0.2893, 0.7223, 0.078], ["O", "2i", 0.4919, 0.1642, 0.6939]], "relaxed_in": "r²SCAN", "before_relaxation": {"source": "a guess, made by putting other elements into another crystal's structure, and relaxing or resizing it with learned potentials", "space_group": "P-1", "cell": {"a": 3.851, "b": 6.503, "c": 10.555, "alpha": 106.71, "beta": 90.68, "gamma": 90.5}, "sites": [["Sr", "2i", 0.2222, 0.3317, 0.0821], ["Sr", "2i", 0.2477, 0.7612, 0.6125], ["B", "2i", 0.3272, 0.3446, 0.671], ["B", "2i", 0.3357, 0.8769, 0.1958], ["O", "2i", 0.2313, 0.0836, 0.2194], ["O", "2i", 0.2535, 0.3328, 0.5427], ["O", "2i", 0.2717, 0.5263, 0.7705], ["O", "2i", 0.2856, 0.7212, 0.0798], ["O", "2i", 0.4796, 0.1607, 0.6946]]}}, "values": {"formation_energy_eV_per_atom": -3.018, "energy_above_hull_meV_per_atom": 12, "cohesive_energy_eV_per_atom": 6.37, "band_gap_eV": 4.61, "gap_is_direct": false, "least_direct_gap_eV": 4.77, "density_g_per_cm3": 3.64, "volume_Å3_per_atom": 14.03, "magnetic_order": "none", "dimensions_of_bonding": 3, "is_polar": false, "nearest_neighbours_Å": {"B–O": 1.36, "Sr–O": 2.46}, "neighbours": {"Sr1": "6 O at 2.46 to 2.55 Å", "Sr2": "7 O at 2.46 to 2.70 Å [1 more O at 3.51 Å]", "B1 and B2": "3 O at 1.36 to 1.43 Å", "O1, O2, O3 and O4": "1 B at 1.36 Å and 3 Sr at 2.46 to 2.70 Å", "O5": "2 B at 1.42 and 1.43 Å (135° apart) and 1 Sr at 2.62 Å"}, "shortest_distances_of_other_pairs_Å": {"Sr–B": 2.98, "Sr–Sr": 3.59}, "lowest_mixture_of_other_formulas": [{"formula": "Sr3(BO3)2", "space_group": "R-3c", "share_of_atoms": 0.611, "formation_energy_eV_per_atom": -3.097, "structure_is_from": "the Materials Project"}, {"formula": "SrB2O4", "space_group": "P2_1/c", "share_of_atoms": 0.389, "formation_energy_eV_per_atom": -2.923, "structure_is_by_analogy": true}], "energy_above_that_mixture_meV_per_atom": 12}, "measured": ["Measured on Sr2B2O5 (P21/c): volume 13.58 Å³/atom (diffraction).", "Measured on Sr2B2O5 (P21/c): volume 13.56 Å³/atom (diffraction)."], "notes_on_the_results": {"notes": ["Through its 6 O, Sr1 shares edges with 6 Sr, and corners with 6 B. Through its 7 O, Sr2 shares edges with 6 Sr and 2 B, and corners with 4 B. Through its 3 O, each B shares an edge with 1 Sr, and corners with 5 Sr and 1 B (B–O–B 135°).", "Another structure of this formula, a measured one (COD 1510800) in space group P2_1/c, lies 8 meV per atom below the crystal. That structure has a formation energy of −3.026 eV per atom and 13.7 Å³ per atom, and is listed with 36 atoms in its primitive cell. On its own mesh of k-points, that structure's gap is 5.0 eV in r²SCAN.", "The SrB₂O₄ in the mixture lies 7 meV per atom below a measured form, which is in space group Pbcn (COD 2004652).", "The relaxed crystal is itself among the listed phases, one built by analogy with a form of Mg₂B₂O₅.", "No moments survive from a start with parallel spins.", "The band gap is indirect, from the zone-boundary point k = (0, 0.5, −0.5) to Γ. The least direct gap lies at Γ. Here k is in the reciprocal axes of the conventional cell."]}, "run_times": {"relaxation_and_ground_state": ["The learned potential PET-MAD, first guess at the structure, which DFT may not use (18 atoms): 13 s on 4 vCPUs (Intel Xeon).", "r²SCAN single point, 2 runs (18 atoms): 8 s (36 k-points, spin-polarised) and 12 s (150 k-points) on 16 vCPUs (AMD EPYC).", "r²SCAN relaxation (18 atoms, 36 k-points, 5 steps): 10 s on 16 vCPUs (AMD EPYC).", "r²SCAN single point with band energies (18 atoms, 36 k-points, bands at 135 k-points): 9 s on 16 vCPUs (AMD EPYC).", "r²SCAN single point with band energies (18 atoms, 36 k-points, bands at 14 k-points): 13 s on 4 vCPUs (AMD EPYC).", "Together these used 12 vCPU-minutes."]}}